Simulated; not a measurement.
{"formula": "Mg3Pd12Au", "space_group": "P4/mmm", "property": "electric field gradients and quadrupole couplings", "method": {"name": "r²SCAN", "program": "dft", "known_error": "In our tests on 74 crystals, 83 quadrupole couplings of various elements lay typically 10% from the measured ones, and within 25% four times in five, though small ones can be far off."}, "notes": ["Spin–orbit coupling is left out, which can move the gradients at and beside Au. In our tests it moved some heavy elements' by next to nothing, and Bi's in Bi₂Se₃ by over half."], "caution": "Some of these results are doubtful; see the notes after them.", "structure": {"cell": {"a": 3.93, "c": 15.799}, "sites": [["Mg", "1a", 0, 0, 0], ["Mg", "2g", 0, 0, 0.2489], ["Pd", "1c", 0.5, 0.5, 0], ["Pd", "1d", 0.5, 0.5, 0.5], ["Pd", "2h", 0.5, 0.5, 0.2483], ["Pd", "4i", 0, 0.5, 0.1244], ["Pd", "4i", 0, 0.5, 0.3723], ["Au", "1b", 0, 0, 0.5]], "relaxed_in": "r²SCAN", "starting_structure": "a calculated one from the Alexandria database"}, "values": {"sites": null}, "ground_state": {"method": "r²SCAN", "program": "dft", "energy_above_hull_meV_per_atom": 17, "magnetic_order": "none"}, "notes_on_the_results": {"notes": ["The gradients are for atoms at rest. Vzz is the tensor's principal value of largest size, in 10²¹ V/m², and η its asymmetry. C_Q is the size of eQVzz/h, for ¹⁹⁷Au, which has spin 3/2 and Q = +547 mb (Stone, IAEA, INDC(NDS)-0833, 2021). A site's number counts its element's sites in the structure's order. None is given as a value, since a gradient at Au didn't settle.", "The gradient at Au didn't settle, since its Vzz of about +0.78 changes by 0.35 on a coarser mesh of k-points.", "Vzz at other sites: Mg1 +0.03, Mg2 −0.02, Pd1 −4.61, Pd2 +3.17, Pd3 −3.46, Pd4 −4.10, Pd5 +0.46.", "At another element's site that isn't called unsure, a coarser mesh of k-points may change the gradient by up to a quarter, or by 0.04 × 10²¹ V/m² where it is small."]}, "run_times": {"this_property": ["r²SCAN single point with electric field gradients (16 atoms, 768 k-points, 800 eV cutoff): 34 s on 16 vCPUs (AMD EPYC).", "r²SCAN single point with electric field gradients (16 atoms, 392 k-points, 800 eV cutoff): 2.8 min on 4 vCPUs (Intel Xeon).", "Together these used 20 vCPU-minutes."]}}